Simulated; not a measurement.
{"subject": "Segregation of Ta to the coincidence interface of W(001) with TiN(001)", "series": ["Guests at the coincidence interface of W(001) with TiN(001), in which the guest changes", "Ta at the interfaces of W (bcc), in which the other material or the faces that meet changes"], "method": "Plane-wave PAW r²SCAN, at a cutoff of 510 eV, with no spin–orbit coupling, zero-point energy or entropy. The periodic cell has 143 sites and one guest for every 0.80 nm² of the interface, 9.0 Å from its images. Its size is fixed, and its second interface, whose atoms are held, is 14.6 Å away across the W. The learned potential PET-MAD proposed forms at the interface from 30 starts. r²SCAN relaxed 7 of those forms, mostly the likeliest to be lowest. The perfect crystal, in a cell of 128 sites, was searched likewise. The starts had the guest both on sites and in holes, and an atom that it replaces goes to the perfect crystal. The interface has more symmetry than the whole cell, so some of the forms that were relaxed may be near copies. Only the lowest of any that match is listed. A guest beside a vacancy wasn't tried, and a large one may lie lower there. Nor was it tried on the sites of the TiN or inside that, where it may lie lower. Relaxations ran to 0.015 eV/Å, looser than the program's default, on 5 k-points with a Gaussian smearing of 0.25 eV. Each energy is a single point on 30 k-points, at a smearing of 0.15 eV, with a search for lower electronic states, extrapolated to no smearing. In those the program solves a few k-points and interpolates to the rest, which isn't its default, and the search's trials take a coarser mesh. The other cells' meshes are about as dense. The other methods are such single points on r²SCAN's lowest structures, scaled to their own volume of W: PBEsol (480 eV, lengths × 0.9952) and RPBE (480 eV, lengths × 1.0091). Neighbours are an element's atoms up to 1.25 times as far as its nearest. A segregation energy is a form's energy less that of the guest's lowest form in the perfect crystal, so a negative one means that the interface binds it. Whether the guest would dissolve or precipitate isn't tested.", "known_errors": "In our tests on 6 cases at interfaces, twice the area moved the lowest segregation energy by 0.04 eV on average (8% of the mean size, and at most 0.11 eV), and the change in the work of separation by 0.07 eV on average (8% of the mean size, and at most 0.18 eV). Harder searches on other potentials found a form over 0.05 eV lower, in the bulk or at the interface, in none of 20 random cases, and on the faces in 4 of 20. None of those tests had a compound wire or SiO2. ", "lab_check": "Too few measurements could be compared to pass or fail our segregation energies at interfaces. Against the only one, a loosely measured enthalpy at Al's interface with Al₂O₃, r²SCAN bound the guest too weakly, by 57% of the measured size.", "clean_interface": {"method": "r²SCAN", "surface_cells_of_wire_and_partner": [8, 9], "angle_between_their_shortest_lattice_vectors_deg": 45.0, "wire_strain_percent": 0, "partner_principal_strains_percent": [-0.2, -0.2], "wire_thickness_A": 14.6, "partner_thickness_A": 8.7, "wire_atoms_in_a_full_layer": 8, "wire_atoms_added_at_the_interface": -1, "wires_outer_layers": [{"atoms": 7, "spacing_from_the_partners_first_layer_A": 2.14}], "pairs_across_the_interface": {"W-N": {"shortest_A": 2.17, "within_2.8_A": {"pairs_per_nm2": 8.7, "mean_A": 2.23}}, "W-Ti": {"shortest_A": 2.57, "within_3.86_A": {"pairs_per_nm2": 39.8, "mean_A": 3.21}}}, "work_of_separation_J_m2": 2.54, "parted_face": "The faces keep the interface's own arrangement or number of atoms, so they aren't both perfect.", "work_of_adhesion_against_a_perfect_face_J_m2": 2.47, "work_of_parting_one_layer_within_the_wire_J_m2": 5.62, "found_by": "learned potentials' searches over translations and the number of the wire's atoms, with the lowest forms relaxed in r²SCAN. The orientation and termination were chosen, and the interface was kept sharp."}, "in_the_perfect_crystal": [{"form": "in place of W", "r²SCAN": {"site_without_the_guest": {"neighbours": "14 W at a mean 2.92 Å", "Voronoi_volume_A3": 15.9}, "guest_to_neighbours_A": {"W": [2.76, 2.76, 2.76, 2.76, 2.76, 2.76, 2.76, 2.76, 3.17, 3.17, 3.17, 3.17, 3.17, 3.17]}, "guest_Voronoi_volume_A3": 16.2, "largest_move_of_the_host_A": 0.02, "guest_Bader_charge_e": 0.81}}], "at_the_interface": [{"form": "in place of W, 1.1 Å from the plane (the tightest site)", "r²SCAN": {"site_without_the_guest": {"neighbours": "2 N at a mean 2.64 Å, 8 W at a mean 2.93 Å and 2 Ti at a mean 2.65 Å", "Voronoi_volume_A3": 15.7}, "guest_to_neighbours_A": {"N": [2.41, 2.58], "Ti": [2.62, 2.66], "W": [2.75, 2.76, 2.8, 2.84, 3.07, 3.07, 3.19, 3.28, 3.28]}, "guest_Voronoi_volume_A3": 15.9, "largest_move_of_the_host_A": 0.16, "guest_Bader_charge_e": 0.73, "segregation_energy_eV": -0.11}}, {"form": "in place of W, 1.1 Å from the plane", "r²SCAN": {"site_without_the_guest": {"neighbours": "1 N at a mean 2.18 Å, 7 W at a mean 2.90 Å and 2 Ti at a mean 2.78 Å", "Voronoi_volume_A3": 16.4}, "guest_to_neighbours_A": {"N": [2.17], "W": [2.62, 2.7, 2.8, 2.92, 3.09, 3.17, 3.26], "Ti": [2.62, 2.92]}, "guest_Voronoi_volume_A3": 16.8, "largest_move_of_the_host_A": 0.06, "guest_Bader_charge_e": 0.71, "segregation_energy_eV": -0.02}}, {"form": "in place of W, 1.1 Å from the plane", "r²SCAN": {"site_without_the_guest": {"neighbours": "1 N at a mean 2.17 Å, 6 W at a mean 2.84 Å and 4 Ti at a mean 3.06 Å", "Voronoi_volume_A3": 16.9}, "guest_to_neighbours_A": {"N": [2.17], "W": [2.7, 2.7, 2.72, 2.73, 3.12, 3.27, 3.36, 3.36], "Ti": [2.93, 3.06, 3.06, 3.2]}, "guest_Voronoi_volume_A3": 17.3, "largest_move_of_the_host_A": 0.04, "guest_Bader_charge_e": 0.75, "segregation_energy_eV": 0.03}}, {"form": "in place of W, 1.1 Å from the plane", "r²SCAN": {"site_without_the_guest": {"neighbours": "1 N at a mean 2.17 Å, 7 W at a mean 2.87 Å and 3 Ti at a mean 2.94 Å", "Voronoi_volume_A3": 16.2}, "guest_to_neighbours_A": {"N": [2.16], "Ti": [2.58, 3.12, 3.13], "W": [2.6, 2.6, 2.93, 2.94, 3.05, 3.07, 3.17]}, "guest_Voronoi_volume_A3": 16.7, "largest_move_of_the_host_A": 0.05, "guest_Bader_charge_e": 0.71, "segregation_energy_eV": 0.03}}, {"form": "in place of W, 2.6 Å from the plane (the roomiest site)", "r²SCAN": {"site_without_the_guest": {"neighbours": "12 W at a mean 2.91 Å", "Voronoi_volume_A3": 17.5}, "guest_to_neighbours_A": {"W": [2.67, 2.67, 2.78, 2.79, 2.8, 2.8, 2.83, 3.13, 3.15, 3.18, 3.22, 3.24]}, "guest_Voronoi_volume_A3": 18.1, "largest_move_of_the_host_A": 0.09, "guest_Bader_charge_e": 0.8, "segregation_energy_eV": 0.1}}], "lowest_form": {"segregation_energy_eV": {"r²SCAN": -0.11, "PBEsol": -0.14, "RPBE": -0.1}, "agreement": "The methods agree on the sign. In r²SCAN, PBEsol and RPBE the interface binds the guest. They span 0.04 eV, or 29% of the largest."}, "cohesion": {"method": "The cell is parted between its two materials by 13 Å of vacuum, with a dipole correction, and relaxed. The change in the work of separation is the guest's energy on the faces less that in its lowest form at the interface (Rice and Wang's measure), so a positive one strengthens it and a negative one embrittles it. This is ideal brittle parting, with no plasticity, and it matters only as far as the guest gathers there. r²SCAN relaxed 4 of the potential's forms on the faces. The two materials stay joined at the cell's second interface.", "lab_check": "This sort missed its lab check, of the sign of a guest's effect on adhesion. With the guest in the lowest form that counted on either face, r²SCAN (in some cases r²SCAN+rVV10) had the right sign in 12 of 13 cases where it lowers a measured adhesion, and in 6 of 11 where it raises one (3 of 11 before we found values on oxides' faces unsound, and stopped counting them). With the guest kept on the wire's face those were 9 of 13 and 9 of 11. Most of the measurements are loose, and a bare face can be far more reactive than a real one.", "with_the_guest_on_the_face_of_the_wire": {"form": "added, in the outermost plane of the face of W", "r²SCAN": {"guest_to_neighbours_A": {"W": [2.59, 2.76, 2.76, 2.88, 2.88, 2.91, 3.18]}, "largest_move_of_the_host_A": 0.25, "guest_Bader_charge_e": 0.55, "change_in_work_function_eV": 0.13, "segregation_energy_eV": -0.6}, "change_in_work_of_separation_eV_per_guest": {"r²SCAN": -0.5, "PBEsol": -0.38, "RPBE": -0.38}, "at_this_coverage": {"r²SCAN": {"J_m2": -0.1, "percent_of_the_clean_work": -3.9}}, "agreement": "The methods agree on the sign. In r²SCAN, PBEsol and RPBE it lowers the work of separation of the interface. They span 0.12 eV, or 24% of the largest."}, "with_the_guest_on_the_face_of_the_other_material": {"form": "added, 1.8 Å beyond the outermost plane of the face of TiN", "r²SCAN": {"guest_to_neighbours_A": {"N": [1.91]}, "largest_move_of_the_host_A": 0.13, "guest_Bader_charge_e": 0.11, "change_in_work_function_eV": -0.11, "segregation_energy_eV": 4.64}, "change_in_work_of_separation_eV_per_guest": {"r²SCAN": 4.74, "PBEsol": 4.93, "RPBE": 4.61}, "at_this_coverage": {"r²SCAN": {"J_m2": 0.95, "percent_of_the_clean_work": 37.2}}, "agreement": "The methods agree on the sign. In r²SCAN, PBEsol and RPBE it raises the work of this parting, which isn't the easiest. They span 0.32 eV, or 6% of the largest."}}, "structure": {"about": "The lowest form at the interface, relaxed in r²SCAN, in Å, from the guest outwards. The interface is normal to z.", "cell": [[6.338, 6.338, 0.0], [-6.338, 6.338, 0.0], [-0.325, -0.159, 23.253]], "atoms": "Ta 0.00 0.00 0.00; N -0.86 0.95 2.04; N 1.15 -1.05 2.06; Ti -1.02 -1.19 2.10; Ti 1.26 1.10 2.08; W 1.56 1.52 -1.69; W -1.65 1.53 -1.60; W 1.56 -1.69 -1.60; W -1.64 -1.68 -1.60; W 3.06 0.14 -0.11; W 0.27 3.06 -0.11; W -0.05 -0.08 -3.19; W -3.26 -0.26 -0.11; W -0.17 -3.28 -0.12; N -3.06 -1.04 1.91; Ti -2.98 1.09 2.13; N 1.14 3.14 1.87; N -0.87 -3.22 1.94; N 3.29 0.97 1.89; Ti -0.98 3.15 2.13; Ti 1.25 -3.19 2.13; Ti 3.38 -1.16 2.13; Ti -0.87 0.99 4.12; Ti 1.18 -1.06 4.10; N -0.92 -1.10 4.18; N 1.21 1.03 4.14; W -3.21 3.07 -0.13; W -0.05 3.09 -3.23; W 3.13 -0.08 -3.23; W -3.21 -0.08 -3.22; W -0.05 -3.25 -3.22; N -3.03 3.13 2.03; Ti -3.04 -3.21 1.93; W 1.56 4.65 -1.65; W -1.64 4.65 -1.59; W 4.69 1.51 -1.61; Ti -3.04 -1.09 4.10; N -3.02 1.01 4.19; W -1.63 1.50 -4.79; W 1.54 1.51 -4.82; Ti 1.19 3.14 4.07; W -4.82 1.48 -1.57; N -0.90 3.13 4.16; W 1.53 -1.66 -4.78; Ti -0.90 -3.22 4.14; W -1.63 -1.66 -4.80; Ti 3.32 1.01 4.08; N 1.20 -3.20 4.21; N 3.31 -1.08 4.18; W 3.13 3.09 -3.22; W -3.22 3.08 -3.22; Ti -5.11 -1.13 2.02; N -5.11 1.06 2.18; Ti -0.97 -5.26 2.03; N -0.86 5.31 2.01; N -3.02 -3.21 4.04; Ti -3.03 3.13 4.19; W -0.12 6.11 -0.09; W -0.05 -0.07 -6.37; N -0.91 1.01 6.27; Ti -0.88 -1.07 6.29; Ti 1.22 0.98 6.29; N 1.21 -1.12 6.30; N -5.13 -1.10 4.13; Ti -5.16 0.99 4.13; Ti -0.87 5.28 4.13; N -0.92 -5.31 4.17; W 1.54 4.68 -4.81; W 4.71 1.51 -4.80; W 4.70 -1.66 -4.78; W 1.53 -4.83 -4.77; N -3.02 -1.10 6.24; W -0.05 6.25 -3.20; Ti -0.89 3.11 6.25; N 1.21 3.13 6.22; Ti -3.05 1.00 6.32; N -0.90 -3.21 6.26; W -0.05 3.10 -6.38; W 3.12 -0.07 -6.38; W -3.22 -0.07 -6.38; W -0.05 -3.24 -6.37; N 3.34 1.02 6.25; Ti 3.29 -1.07 6.29; Ti 1.21 -3.22 6.35; Ti -3.03 -3.23 6.21; N -3.02 3.13 6.29; W 3.12 3.10 -6.37; W 3.12 -3.24 -6.37; Ti -5.12 -1.05 6.29; N -5.13 1.03 6.32; N -0.90 5.25 6.25; W 1.53 -1.64 -7.94; W -1.63 1.52 -7.96; W 1.53 1.52 -7.98; W -1.64 -1.65 -7.96; Ti -0.87 -5.32 6.33; N 1.21 1.05 8.21; Ti -0.97 1.05 8.37; N -0.87 -1.04 8.44; Ti 1.21 -1.18 8.47; Ti -2.97 -1.16 8.34; Ti -0.98 -3.14 8.31; W 6.28 -0.07 -6.37; Ti 1.21 3.13 8.30; N -0.87 3.12 8.43; N -3.05 0.94 8.46; Ti 3.40 1.05 8.39; N 3.30 -1.03 8.44; N 1.21 -3.25 8.70; W 4.69 1.52 -7.96; W 1.53 4.68 -7.98; W 4.70 -1.65 -7.96; Ti -2.94 3.19 8.33; W 1.53 -4.82 -7.93; N -3.04 -3.22 8.41; W -0.06 -0.05 -9.53; N -5.13 -1.15 8.25; Ti -0.94 5.18 8.34; Ti -5.12 1.04 8.47; W 3.12 -0.05 -9.53; W -0.05 3.11 -9.54; W -0.07 -3.22 -9.51; W -3.21 -0.07 -9.53; N -0.86 -5.39 8.47; W 3.10 3.11 -9.54; W 3.13 -3.22 -9.51; W -0.41 -0.34 10.57; W 2.81 -0.34 10.57; W -0.43 2.97 10.57; W -3.58 -0.01 10.60; W -0.16 -3.44 10.69; W 1.52 -1.61 -11.08; W 2.83 2.97 10.57; W -1.63 1.54 -11.15; W 1.53 1.52 -11.20; W 6.27 -0.08 -9.52; W -1.65 -1.65 -11.17; W 2.55 -3.42 10.71; W 1.52 -4.83 -11.01; W 5.99 -0.02 10.61; W 4.68 1.53 -11.15; W 4.71 -1.65 -11.16; W 1.53 4.70 -11.19"}, "run_times": ["relaxations with the learned potential PET-MAD, which propose the guest's sites, 3 runs (128 to 143 atoms): 135 to 145 s each on 16 vCPUs (AMD EPYC).", "r²SCAN relaxation, 13 runs (128 to 143 atoms): 126 to 1,062 s each on 8 vCPUs (AMD EPYC, Intel Xeon).", "r²SCAN single point, with a search for lower electronic states, in the DFT code, 9 runs (128 to 143 atoms): 486 to 2,424 s each on 16 vCPUs (AMD EPYC, AMD EPYC 9755, Intel Xeon, Intel Xeon 6975P-C, Intel Xeon Platinum 8375C).", "r²SCAN single point, with a search for lower electronic states, in the DFT code, 5 runs (128 to 144 atoms): 34 to 185 s each on one H100.", "PBEsol stresses of the perfect crystal, for its lattice, in the DFT code (1 atoms): 4 s on 16 vCPUs (AMD EPYC).", "PBEsol single point, with a search for lower electronic states, in the DFT code, 7 runs (128 to 144 atoms): 16 to 63 s each on one H100.", "PBEsol single point, with a search for lower electronic states, in the DFT code (128 atoms): 142 s on 16 vCPUs (Intel Xeon).", "RPBE stresses of the perfect crystal, for its lattice, in the DFT code (1 atoms): 5 s on 16 vCPUs (AMD EPYC).", "RPBE single point, with a search for lower electronic states, in the DFT code, 8 runs (128 to 144 atoms): 15 to 46 s each on one H100.", "r²SCAN relaxation, 2 runs (143 atoms): 21 to 35 s each on one H100.", "r²SCAN relaxation, 4 runs (143 to 144 atoms): 443 to 698 s each on 16 vCPUs (AMD EPYC 9755, Intel Xeon, Intel Xeon 6975P-C)."]}